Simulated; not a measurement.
{"formula": "Ba6AgAu5", "space_group": "Immm", "property": "plasma frequency and Fermi velocity", "method": {"name": "r²SCAN", "program": "The DFT code and BoltzTraP2 26.3.1", "known_error": "In our tests on 28 metals, its plasma frequencies missed the measured ones by 13% in the median and were mostly too high, most of all in the magnets Fe and FeSn, at 1.7 and 2.6 times the measured."}, "notes": ["BoltzTraP2 interpolated the bands from 5117 irreducible k-points. The sums over the Fermi surface are at 300 K, without spin–orbit coupling. The plasma frequency is Drude's, unscreened. All electrons are taken to have one mean free path λ, which isn't calculated. Correlations that make electrons heavier are left out."], "values": {"plasma_frequency_eV": 4.76, "rms_fermi_velocity_1e5_m_per_s": 5.82, "resistivity_times_mean_free_path_1e-16_ohm_m2": 13.3, "lowest_plasma_frequency_eV": 4.73, "highest_plasma_frequency_eV": 4.81, "resistivity_times_mean_free_path_along_best_axis_1e-16_ohm_m2": 12.9, "resistivity_times_mean_free_path_along_worst_axis_1e-16_ohm_m2": 13.8}, "structure": {"cell": {"a": 5.643, "b": 8.025, "c": 16.986}, "sites": [["Ba", "4g", 0, 0.2559, 0], ["Ba", "8l", 0, 0.2472, 0.3311], ["Ag", "2b", 0, 0.5, 0.5], ["Au", "2c", 0.5, 0.5, 0], ["Au", "4i", 0, 0, 0.1624], ["Au", "4j", 0.5, 0, 0.3327]], "relaxed_in": "r²SCAN", "starting_structure": "a calculated one from the Alexandria database"}, "ground_state": {"method": "r²SCAN", "program": "dft", "energy_above_hull_meV_per_atom": 30, "magnetic_order": "none"}, "notes_on_the_results": {"notes": ["The plasma frequency is 4.81 eV along b, 4.75 along a and 4.73 along c, with a root mean square of 4.76. On their own k-mesh, these sums have 0.82 states per eV and atom at the Fermi level.", "The resistivity times λ is 12.9 × 10⁻¹⁶ Ω m² along b, 13.3 along a and 13.8 along c, with a harmonic mean of 13.3."]}, "run_times": {"this_property": ["r²SCAN single point with band energies, 17 runs (12 atoms, 135 k-points): from 12 s (bands at 42 k-points) to 86 s (bands at 320 k-points) on 16 vCPUs, summing to 11 min.", "BoltzTraP2, band interpolation and Boltzmann transport, 5 runs (12 atoms, 7 bands): from 3 s (42 irreducible k-points) to 19 s (1,734 irreducible k-points) on 4 vCPUs (Intel Xeon), summing to 37 s.", "BoltzTraP2, band interpolation and Boltzmann transport (12 atoms, 7 bands, 5,117 irreducible k-points): 94 s on 32 vCPUs (AMD EPYC).", "Together these used 3.9 vCPU-hours."]}}